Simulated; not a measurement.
{"formula": "MnFe3", "space_group": "Pm-3n", "property": "electric field gradients and quadrupole couplings", "method": {"name": "r²SCAN", "program": "dft", "known_error": "In our tests on 74 crystals, none a known magnet or with a U, 83 quadrupole couplings lay typically 10% from the measured ones, but small ones can be far off, and in four salts with nearly degenerate d orbitals Fe's Mössbauer splittings were mostly 1.6 to 3 times too large."}, "notes": ["The gradients are for atoms at rest. Vzz is the tensor's principal value of largest size.", "The gradients are those of the magnetic state, whose order, uneven filling of the orbitals or slight distortion can give a site a gradient or an asymmetry that the structure's symmetry forbids. Where it makes a site's atoms differ, the largest is given.", "The remaining notes are on the crystal's structure and ground state.", "r²SCAN puts the magnetic metals Cr, Fe and Co too low in energy beside many of their compounds, so one that has been made can seem unstable, most of all where that element is among its competing phases.", "r²SCAN can give a metal moments that are too large, or that the real one lacks, and can choose the wrong order."], "caution": "The crystal's structure or ground state is in some doubt; see the notes after the results.", "structure": {"cell": {"a": 4.605}, "sites": [["Mn", "2a", 0, 0, 0], ["Fe", "6c", 0.25, 0, 0.5]], "relaxed_in": "r²SCAN", "starting_structure": "a calculated one from the Alexandria database"}, "values": {"sites": {"Mn": {"Vzz_1e21_V_per_m2": 0.0}, "Fe": {"Vzz_1e21_V_per_m2": -5.74, "asymmetry": 0.0, "Vzz_axis": "along ⟨100⟩ (towards a neighbouring Fe)"}}}, "ground_state": {"method": "r²SCAN", "program": "dft", "energy_above_hull_meV_per_atom": 123, "magnetic_order": "ferrimagnetic"}, "notes_on_the_results": {"notes": ["Among the atoms of Fe, Vzz lies along 3 different directions.", "By Löwdin's projections, Fe's d orbitals hold 6.72 electrons, and dxy + dx²−y² − (dxz + dyz)/2 − dz² is −0.22, with z along the axis of Vzz. These counts move charge from anions to cations, so they compare only between sites with like neighbours, and to about 0.03 electron. A positive imbalance makes Vzz more positive, but uneven p orbitals, which aren't counted, often outweigh it.", "The remaining notes are on the crystal's structure and ground state.", "Another structure of this formula, one from the Materials Project in space group P4/mmm, lies 43 meV per atom below the crystal."]}, "run_times": {"this_property": ["r²SCAN single point with electric field gradients (8 atoms, 4,394 k-points, spin-polarised): 36 s on 16 vCPUs (Intel Xeon).", "r²SCAN single point with electric field gradients (8 atoms, 2,048 k-points, spin-polarised): 76 s on 4 vCPUs (Intel Xeon).", "r²SCAN single point (8 atoms, 11×11×11 k-mesh, spin-polarised): 51 s on 4 vCPUs (Intel Xeon).", "Together these used 18 vCPU-minutes."]}}